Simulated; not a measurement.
{"formula": "La5InSi2", "space_group": "I4/mcm", "property": "magnetic ground state among collinear orders", "method": {"name": "r²SCAN", "program": "dft", "known_error": "On metals with no moment on V to Ni or in an f shell in our tests, it told rightly whether a magnet has a net moment or is an antiferromagnet in 4 of 7, gave moments to 7 of 18 that have no magnetic order, and made weak magnets' moments several times too large. Its competing phases and elements may have used any of our builds. Put on one zero, their energies agreed within 0.13 meV per atom in nine of ten, but about one magnetic run in fifty ended in another state."}, "notes": ["The moments are spins alone, and a site's is that within a sphere whose radius is about 0.4 of its atom's shortest bond.", "A label such as La1 counts that element's sites, in the structure's order.", "The polarisation is averaged over about 0.1 eV."], "caution": "Some of these results are doubtful; see the notes after them.", "values": {"magnetic_order": "ferromagnetic", "kind_of_order_is_decided_in_this_method": false, "net_moment_μB_per_formula_unit": 0.16, "magnetisation_T": 0.008, "site_moments_μB": {"La1": 0.22}, "spin_polarisation_at_fermi_level_percent": 45, "list_of_orders": [{"order": "parallel spins", "energy_meV_per_magnetic_atom": 0}, {"order": "no moments", "energy_meV_per_magnetic_atom": 22}]}, "structure": {"cell": {"a": 8.13, "c": 14.809}, "sites": [["La", "4c", 0, 0, 0], ["La", "16l", 0.1775, 0.6775, 0.1396], ["In", "4a", 0, 0, 0.25], ["Si", "8h", 0.3875, 0.8875, 0]], "relaxed_in": "r²SCAN", "starting_structure": "a calculated one from the Alexandria database"}, "ground_state": {"method": "r²SCAN", "program": "dft", "energy_above_hull_meV_per_atom": 0}, "notes_on_the_results": {"notes": ["A rougher run with slight opposed spins ended close enough in energy to parallel spins that those may not be the lowest, so the kind of order isn't decided.", "By their coarse meshes of k-points, the list's energies can be several meV off.", "DFT often gives a metal weak moments that the real one lacks, so this one's may not be real.", "This is the lowest state found from eight collinear starts. The list's distances and energies, per magnetic atom, are from rougher runs with fewer k-points, on the structure relaxed from parallel spins. With the two compared states relaxed and with the full k-points, the best other state lies 27 meV per magnetic atom higher. One rougher run, whose opposed spins are slight within the atomic spheres, ended 11.1 meV per magnetic atom above parallel spins, and isn't counted among the other states. So parallel spins may lead by less or not at all. The atoms that count as magnetic here are 1/5 of the La."]}}